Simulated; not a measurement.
{"formula": "Cu4Au4Zn", "space_group": "I4/mmm", "property": "Bader charges", "method": {"name": "r²SCAN, with Bader's analysis of the density", "program": "our DFT code", "known_error": "In our tests on over 100 crystals, our DFT code's and VASP's mean charges of an element differed by 0.01 e in the median, and by about 0.3 e at most, in perchlorates, where our DFT code's match a calculation with all the electrons."}, "notes": ["A Bader charge is not an oxidation state: in a salt it's usually smaller, and in an alloy it also counts how the atoms share the space.", "Our own script averages the atoms' charges, and gives any maximum of the density on a bond between two like atoms of a non-metal or metalloid to those atoms.", "Electrons between the atoms, as in an electride, count as an atom's unless the density has a maximum there.", "The values leave out spin–orbit coupling."], "values": {"mean_charges_e": {"Cu": 0.26, "Au": -0.39, "Zn": 0.52}, "mean_basin_volumes_Å3": {"Cu": 11.5, "Au": 18.3, "Zn": 11.2}}, "structure": {"cell": {"a": 8.25, "c": 3.828}, "sites": [["Cu", "8h", 0.3366, 0.3366, 0], ["Au", "8i", 0.316, 0, 0], ["Zn", "2a", 0, 0, 0]], "relaxed_in": "r²SCAN", "starting_structure": "a calculated one from the Alexandria database"}, "ground_state": {"method": "r²SCAN", "program": "our DFT code", "energy_above_hull_meV_per_atom": 9, "magnetic_order": "none"}, "run_times": {"this_property": ["Our DFT code, r²SCAN single point with Bader charges (9 atoms, 648 k-points): 30 s on 4 vCPUs (AMD EPYC)."]}}